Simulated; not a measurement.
{"formula": "RhAu2Zn8", "space_group": "C2/m", "property": "Mössbauer parameters", "of": {"nucleus": "197Au"}, "method": {"name": "r²SCAN", "program": "dft", "known_error": "Those of linear gold(I) were 11 to 38% too small, and those of square-planar gold(III) up to 1.9 mm/s off, most of all where the measured one is near zero."}, "notes": ["Spin–orbit coupling is left out, which can move the gradients at and beside Au. In our tests it moved some heavy elements' by next to nothing, and Bi's in Bi₂Se₃ by over half.", "The line was fitted to shifts from −1.47 to +2.45 mm/s, so one outside that range may be further off."], "values": {"sites": {"Au": {"isomer_shift_mm_per_s": null, "quadrupole_splitting_mm_per_s": 0.97, "Vzz_1e21_V_per_m2": 9.16, "asymmetry": 0.12, "Vzz_axis": "at 45° to its shortest bond (to Zn)"}}}, "structure": {"cell": {"a": 17.538, "b": 4.35, "c": 4.531, "beta": 102.12}, "sites": [["Rh", "2a", 0, 0, 0], ["Au", "4i", 0.3312, 0, 0.2421], ["Zn", "4i", 0.0742, 0, 0.5534], ["Zn", "4i", 0.1537, 0, 0.1074], ["Zn", "4i", 0.2501, 0, 0.6766], ["Zn", "4i", 0.4286, 0, 0.8286]], "relaxed_in": "r²SCAN", "starting_structure": "a calculated one from the Alexandria database"}, "ground_state": {"method": "r²SCAN", "program": "dft", "energy_above_hull_meV_per_atom": 65, "magnetic_order": "none"}, "notes_on_the_results": {"notes": ["The parameters are for atoms at rest. Velocities are for the γ ray of 77.3 keV. The splitting has the sign of eQVzz, for the ground level's tabulated quadrupole moment Q of +547 mb (Stone, IAEA, INDC(NDS)-0833, 2021).", "At Au the isomer shift comes out as +3.87 mm/s.", "By Löwdin's projections in the DFT code, Au's d orbitals hold 9.78 electrons, and dxy + dx²−y² − (dxz + dyz)/2 − dz² is −0.02, with z along the axis of Vzz. These counts move charge from anions to cations, so they compare only between sites with like neighbours, and to about 0.03 electron. A positive imbalance makes Vzz more positive, but uneven p orbitals, which aren't counted, often outweigh it.", "The isomer shift is against a source in Pt, from the density at the nucleus by a straight line that is fitted to the measured shifts of 12 sites. It misses those by nearly a fifth of their range, so the shift isn't given as a value."]}, "run_times": {"this_property": ["r²SCAN single point with electric field gradients (11 atoms, 1,125 k-points): 38 s on 4 vCPUs (Intel Xeon).", "r²SCAN single point with electric field gradients on a coarser k-mesh as a check (11 atoms, 512 k-points): 41 s on 4 vCPUs (Intel Xeon).", "r²SCAN single point (11 atoms, 512 k-points): 20 s on 16 vCPUs (AMD EPYC).", "Together these used 11 vCPU-minutes."]}}